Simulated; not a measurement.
{"formula": "Ba2PtF6", "space_group": "Cmce", "property": "refractive index and optical absorption", "method": {"name": "r²SCAN by independent particles, moved to HSE06's gap, without excitons, local fields, phonons or spin–orbit coupling", "program": "dft", "known_error": "In our tests on 54 crystals with direct gaps over 1.2 eV, it missed the refractive index measured below the gap by 3% on average, while Abbe numbers were about a quarter too high, and absorption near the edge was often only half the measured."}, "notes": ["If p, d or f levels of Pt form a band edge, spin–orbit coupling mixes them, which can brighten a weak or forbidden transition, though not one that parity forbids, and can shrink the spread between polarisations.", "If this gap lies between the filled and the empty d levels of Pt, excitations within that shell can absorb light far below it.", "The onsets share the error of HSE06's gap. We have no test on such crystals, and in our tests on nine compounds of Pd, Pt or Ir without moments, none an oxide, fluoride or chloride, HSE06 missed the measured gap by 0.3 eV on average, either way.", "Coordinates of k are in the reciprocal axes of the conventional cell.", "The remaining notes are on the crystal's structure and ground state.", "In our tests on compounds of Rh, Ir, Pd, Pt or Au with oxygen or a halogen, the gap in r²SCAN was typically 30 to 50% narrower than HSE06's, which may itself be too wide.", "With spin–orbit coupling a gap in r²SCAN is usually too narrow, so it needn't be nearer the real one than the gap without."], "caution": "Some of these results are doubtful; see the notes after them.", "structure": {"cell": {"a": 16.943, "b": 6.256, "c": 6.25}, "sites": [["Ba", "8d", 0.3393, 0, 0], ["Pt", "4a", 0, 0, 0], ["F", "8e", 0.25, 0.2428, 0.25], ["F", "16g", 0.0852, 0.1538, 0.8458]], "relaxed_in": "r²SCAN", "starting_structure": "a guess, made by putting other elements into another crystal's structure, and relaxing or resizing it with learned potentials"}, "values": {"refractive_index_at_long_wavelengths": 1.58, "electronic_permittivity": 2.51, "refractive_index_at_589_nm": 1.6, "birefringence_at_long_wavelengths": 0.003, "birefringence_at_589_nm": 0.003, "abbe_number": 63, "onset_of_direct_absorption_at_1_per_μm_eV": 4.8, "onset_above_band_gap_eV": 0.14, "onset_of_direct_absorption_at_10_per_μm_eV": 6.75, "direct_absorption_at_589_nm_per_μm": 0, "efficiency_of_an_ideal_solar_cell_0.5_μm_thick_by_direct_absorption_percent": 0.0}, "ground_state": {"method": "r²SCAN", "program": "dft", "energy_above_hull_meV_per_atom": 72, "magnetic_order": "none"}, "notes_on_the_results": {"notes": ["Every transition is moved up by 1.63 eV, which makes the least direct gap 4.66 eV, as in HSE06. That is also its band gap.", "The transition across r²SCAN's least direct gap, at the zone-boundary point k = (0.5, 0.5, 0.5), is forbidden or nearly so: its Kane energy 2|p|²/m is under 0.01 eV. The first transition at that point whose mean Kane energy is 1 eV or more lies 2.68 eV higher.", "Some polarisation reaches 1 per μm at 4.79 eV, but from 4.91 to 6.37 eV none does, and only at 6.55 eV do they all. By axis, it is first reached at 6.55 eV along a, 4.79 eV along b and 4.79 eV along c. In between, the strongest absorption falls back to 0.00 per μm, at 5.50 eV.", "Up to 12 eV, the mean ε₂, smoothed by 0.1 eV, has peaks of 1.0 at 7.0 eV, 1.1 at 8.1 eV, 1.1 at 8.6 eV and 5.1 at 9.6 eV.", "Spin–orbit coupling, which is left out, narrows the least direct gap by 0.22 eV, and may move the onsets by as much.", "A weaker band lies below the main absorption, and the onset at 1 per μm may be either's."]}, "run_times": {"this_property": ["HSE06 single point with band energies (18 atoms, 3×3×3 k-mesh, bands at 5 k-points): 16 s on 16 vCPUs (AMD EPYC).", "r²SCAN single point with independent-particle optics (18 atoms, 75 k-points, 176 bands, k·p interpolation between the k-points): 66 s on 4 vCPUs (AMD EPYC).", "r²SCAN single point with independent-particle optics (18 atoms, 75 k-points, 1 k-point for the optics, 62 empty bands): 24 s on 4 vCPUs (AMD EPYC).", "Together these used 10 vCPU-minutes."]}}